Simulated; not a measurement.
{"formula": "SrRh2Cu4", "space_group": "I4/mmm", "property": "plasma frequency and Fermi velocity", "method": {"name": "r²SCAN", "program": "The DFT code and BoltzTraP2 26.3.1", "known_error": "In our tests on 28 metals, its plasma frequencies missed the measured ones by 13% in the median and were mostly too high, most of all in the magnets Fe and FeSn, at 1.7 and 2.6 times the measured."}, "notes": ["BoltzTraP2 interpolated the bands from 196 irreducible k-points. The sums over the Fermi surface are at 300 K, without spin–orbit coupling. The plasma frequency is Drude's, unscreened. All electrons are taken to have one mean free path λ, which isn't calculated. Correlations that make electrons heavier are left out.", "These are the figures of the magnetic order that is given, and can change much with that order.", "The remaining notes are on the crystal's structure and ground state.", "r²SCAN can give a metal moments that are too large, or that the real one lacks, and can choose the wrong order."], "caution": "The crystal's structure or ground state is in some doubt; see the notes after the results.", "structure": {"cell": {"a": 6.45, "c": 5.114}, "sites": [["Sr", "2a", 0, 0, 0], ["Rh", "4d", 0, 0.5, 0.25], ["Cu", "8h", 0.3075, 0.3075, 0]], "relaxed_in": "r²SCAN", "starting_structure": "a calculated one from the Alexandria database"}, "values": {"plasma_frequency_eV": 4.23, "rms_fermi_velocity_1e5_m_per_s": 4.62, "resistivity_times_mean_free_path_1e-16_ohm_m2": 13.4, "lowest_plasma_frequency_eV": 4.08, "highest_plasma_frequency_eV": 4.51, "resistivity_times_mean_free_path_along_best_axis_1e-16_ohm_m2": 12.0, "resistivity_times_mean_free_path_along_worst_axis_1e-16_ohm_m2": 14.3, "spin_polarisation_of_current_percent": 10}, "ground_state": {"method": "r²SCAN", "program": "dft", "energy_above_hull_meV_per_atom": 86, "magnetic_order": "ferromagnetic"}, "notes_on_the_results": {"notes": ["The plasma frequency is 4.08 eV in the ab plane and 4.51 along c, with a root mean square of 4.23.", "The resistivity times λ is 14.3 × 10⁻¹⁶ Ω m² in the ab plane and 12.0 along c, with a harmonic mean of 13.4.", "The mean plasma frequency is 3.13 eV for the majority spin and 2.84 eV for the minority spin, which add in squares. In these sums the two spins have 0.26 and 0.23 states per eV and atom, with root-mean-square velocities of 4.68 and 4.55 × 10⁵ m/s. With one relaxation time, the current's spin polarisation is 10%, in favour of the majority spin.", "The remaining notes are on the crystal's structure and ground state.", "The ground state leaves out spin–orbit coupling, which is strong on Rh, and can change or remove the moments, and with them the order and any gap."]}, "run_times": {"this_property": ["r²SCAN single point with band energies, 3 runs (7 atoms, 864 k-points, spin-polarised): from 11 s (bands at 75 k-points) to 18 s (bands at 320 k-points) on 16 vCPUs (AMD EPYC), summing to 47 s.", "BoltzTraP2, band interpolation and Boltzmann transport, 2 runs (7 atoms, 14 bands): 12 s (196 irreducible k-points) and 13 s (75 irreducible k-points) on 4 vCPUs (AMD EPYC).", "Together these used 14 vCPU-minutes."]}}